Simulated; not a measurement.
{"formula": "Cs2AgF4", "space_group": "Cmce", "property": "the gap in a hybrid made for molecules, with unscreened exchange at long range", "method": {"name": "a long-range corrected hybrid, starting from the crystal as relaxed in r²SCAN", "program": "dft", "settings": {"hybrid": "CAM-B3LYP"}, "run_in": "CAM-B3LYP", "as_run": ["The DFT code calculated the crystal as relaxed in r²SCAN, with no atom moved and in its magnetic order, in CAM-B3LYP, which has 19% exact exchange at short range and 65% at long range, with parameters fitted to molecules."], "in_general": "CAM-B3LYP (Yanai et al., 2004) and LC-ωPBE (Vydrov and Scuseria, 2006) lack a crystal's screening. Spin–orbit coupling and zero-point motion are left out. Allowing for those, in our tests CAM-B3LYP's gaps were 1 to 3 eV too wide in semiconductors and main-group oxides, and LC-ωPBE's 4 to 5, reaching 5 and 7 with partly filled d shells. CAM-B3LYP was within about 1 eV in alkali halides and alkaline-earth fluorides. The DFT code gives the levels and the moments. Our own scripts find the band edges, taking levels between the k-mesh's points from a like hybrid of shorter range.", "caveats": ["An early structure has it in I4/mmm. This is the accepted orthorhombic one, with long and short Ag–F bonds in each layer."]}, "notes": ["The DFT code calculated the crystal as relaxed in r²SCAN, with no atom moved and in its magnetic order, in CAM-B3LYP, which has 19% exact exchange at short range and 65% at long range, with parameters fitted to molecules."], "values": {"band_gap_by_CAM-B3LYP_in_eV": 5.76}, "structure": {"cell": {"a": 14.309, "b": 6.45, "c": 6.45}, "sites": [["Cs", "8d", 0.3571, 0, 0], ["Ag", "4a", 0, 0, 0], ["F", "8d", 0.1491, 0, 0], ["F", "8f", 0, 0.2307, 0.2307]], "relaxed_in": "r²SCAN", "starting_structure": "a calculated one from the Materials Project"}, "notes_on_the_results": {"notes": ["Band gap (CAM-B3LYP): 5.76 eV, from the top of the valence bands at Γ in the majority spin to the bottom of the conduction bands at the zone-boundary point k = (1, 0, 0.5) in the other. The least direct gap within one spin is 6.23 eV, at a point near k = (0.5, 0.17, 0.17). r²SCAN's own gap is 0.76 eV, and its least direct gap within one spin is 1.31 eV. Here k is in the reciprocal axes of the conventional cell.", "Moments in CAM-B3LYP: Ag 0.64 (0.56 before) μB, with a net moment of 1.00 μB per formula unit."]}, "run_times": {"this_calculation": ["CAM-B3LYP single point (14 atoms, 36 k-points, spin-polarised): 2.1 min on 16 vCPUs (Intel Xeon).", "The DFT code, double-range-separated hybrid single point with band energies (14 atoms, 36 k-points, bands at 6 k-points, spin-polarised): 3.7 min on 16 vCPUs (Intel Xeon).", "Together these used 93 vCPU-minutes."]}}